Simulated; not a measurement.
{"formula": "NbNi14Sb", "space_group": "P4/mmm", "property": "a calculation that gave no result", "of": {"calculation": "small strains"}, "method": {"name": "small strains, for the crystal as relaxed in r²SCAN", "program": "The DFT code for the ground state"}, "notes": ["The remaining notes are on the crystal's structure and ground state.", "r²SCAN can give a metal moments that are too large, or that the real one lacks, and can choose the wrong order."], "caution": "The crystal's structure or ground state is in some doubt; see the notes after the results.", "structure": {"cell": {"a": 5.075, "c": 7.098}, "sites": [["Nb", "1a", 0, 0, 0], ["Ni", "1b", 0, 0, 0.5], ["Ni", "1d", 0.5, 0.5, 0.5], ["Ni", "2e", 0, 0.5, 0.5], ["Ni", "2f", 0, 0.5, 0], ["Ni", "8r", 0.2477, 0.2477, 0.2626], ["Sb", "1c", 0.5, 0.5, 0]], "relaxed_in": "r²SCAN", "starting_structure": "a calculated one from the Alexandria database"}, "ground_state": {"method": "r²SCAN", "program": "dft", "energy_above_hull_meV_per_atom": 60, "magnetic_order": "antiferromagnetic", "kind_of_order_is_decided_in_this_method": false}, "notes_on_the_results": {"notes": ["A strained cell's electrons did not reach self-consistency.", "The remaining notes are on the crystal's structure and ground state.", "The magnetic order is undecided, since the lowest states are too close to rank with confidence."]}, "run_times": {"this_calculation": ["r²SCAN relaxation in a fixed cell for the elastic constants, 3 runs (32 atoms, 484 k-points, spin-polarised): from 3.0 min (5 steps) to 12 min (3 steps) on 16 vCPUs, summing to 18 min.", "r²SCAN relaxation in a fixed cell for the elastic constants, 3 runs (32 atoms, 484 k-points, spin-polarised): from 4.0 min (3 steps) to 54 min (4 steps) on 16 vCPUs, summing to 70 min.", "r²SCAN relaxation in a fixed cell for the elastic constants, with its SCF unconverged, 4 runs (32 atoms, 484 k-points, spin-polarised): 23 to 44 min each on 16 vCPUs (Intel Xeon), summing to 2.3 h.", "Together these used 60 vCPU-hours."]}}